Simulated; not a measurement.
{"formula": "Cs2ScU3O12", "space_group": "R-3m", "property": "magnetic ground state among collinear orders", "method": {"name": "r²SCAN", "program": "dft", "known_error": "On compounds of Ce, Yb and the actinides in our tests, it told rightly whether a magnet has a net moment or is an antiferromagnet in 29 of 41, and gave moments to 30 of 43 that have no magnetic order. Its competing phases and elements may have used any of our builds. Put on one zero, their energies agreed within 0.13 meV per atom in nine of ten, but about one magnetic run in fifty ended in another state."}, "notes": ["The values leave out spin–orbit coupling."], "caution": "Some of these results are doubtful; see the notes after them.", "structure": {"cell": {"a": 7.982, "c": 18.169}, "sites": [["Cs", "6c", 0, 0, 0.3746], ["Sc", "3a", 0, 0, 0], ["U", "9d", 0.5, 0, 0.5], ["O", "18h", 0.1257, 0.8743, 0.9358], ["O", "18h", 0.1267, 0.8733, 0.1903]], "relaxed_in": "r²SCAN", "starting_structure": "a calculated one from the Alexandria database"}, "values": {"magnetic_order": "none", "kind_of_order_is_decided_in_this_method": true, "net_moment_μB_per_formula_unit": 0.0}, "ground_state": {"method": "r²SCAN", "program": "dft", "energy_above_hull_meV_per_atom": 51}, "notes_on_the_results": {"notes": ["No lower state came from starting with parallel spins.", "The ground state's Fermi level lies about 0.2 eV below a gap of about 2.0 eV, with 1 hole between them for every 18 atoms.", "By the formula's charges, its anions' p bands have holes, which r²SCAN tends to spread too far. A real crystal would probably trap those, on single anions or between two, and so have a gap."]}}